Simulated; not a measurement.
{"step": "H2O* → OH* + H*", "face": "Rh(100)", "about": "Part of a network of reactions for the thermal atomic layer deposition of Rh on itself. The slab was cut from the crystal at rev-vdW-DF2's lattice (a = 3.811 Å), and is 7.6 Å thick, with its lowest 60% of atoms held. In rev-vdW-DF2 its surface energy is 14% above that of the lowest face that was tried, (111). In rev-vdW-DF2's tests of this slab with Cl, CO and an adatom, a finer k-mesh than the energies' moved an energy of adsorption by up to 0.01 eV (0.6%), a wider cell (where the site was the same) by 0.007 eV (0.4%), and more held layers by 0.02 eV (1.1%), where the percentages are of those energies' mean size.", "method": "Plane-wave PAW DFT in our DFT code. rev-vdW-DF2 made the structures and vibrations, from starts that learned potentials proposed, and r²SCAN+rVV10, optB88-vdW and RPBE are single points on those structures. optB88-vdW is close kin to rev-vdW-DF2, so their agreement shows little, and RPBE has no dispersion, so it binds large fragments too weakly. A star marks what is adsorbed. Each fragment is alone in its cell on a clean face, where a film that grows is crowded and rough. Energies are electronic, with no zero-point energy unless they say so. The slab is Rh80, with its lowest 48 atoms held, in a cell of 1.16 nm² by 22.5 Å, with a dipole correction. Its k-mesh is 2×2 shifted for structures and 3×3 for energies, which are extrapolated from a Gaussian smearing of 0.2 eV. Each energy had a search for lower electronic states. rev-vdW-DF2's also tested for a magnet, and the other methods have spin only where it found one. Wavenumbers are with the slab held still, so by the reduced mass the stretch of a bond to one of its atoms is too low, by up to about half where that atom is much the lighter. Reactants and products are each at their lowest found, and apart, from runs that aren't among those timed here. Free molecules and solids were relaxed in rev-vdW-DF2 too, in cells and meshes of their own, and each method has one cutoff for them and the slab. Atoms count as bonded within 1.22 times the sum of their covalent radii plus 0.1 Å, and hollows of different stacking aren't told apart.", "search": "The learned potential PET-MAD began 18 scans and 40 guesses with the bonds half made, and refined the lowest, which it also tried at 24 other places. Another learned potential climbed from 32 copies of the lowest tops. DFT tried 3 of the lowest paths, and a lower one may exist. Moves between sites and conformers are taken to be faster than the step. One calculator jumped between all these structures, which is the likely cause of any warning on its trajectory's energy.", "known_errors": ["Against 15 barriers of small molecules on Ru, Rh, Ir and NiAl, derived from measurements (three are those of functionals that match molecular beams, one of them RPBE), the mean absolute error was 0.41 eV (46% of the mean size) in rev-vdW-DF2, 0.50 (55%) in r²SCAN+rVV10, 0.35 (39%) in optB88-vdW and 0.16 (18%) in RPBE. On average rev-vdW-DF2 put the 7 from the gas 0.56 eV (77%) too low, the 5 splittings on the surface 0.29 eV (31%) too low and the 3 recombinations 0.28 eV (22%) too high. In rev-vdW-DF2, 29 differences between them of over 0.2 eV (0.87 on average) were 58% off, and 86% had the right sign. So rev-vdW-DF2 missed our pass mark (0.2 eV and 25%, with differences under 50% off and 85% right in sign). RPBE met it. Trends between faces are barely tested. No measured case had a halogen, a precursor or a large ligand, or was on Mo or a silicide.", "A random 162 steps were searched again on PET-MAD alone, about three times as hard and from another seed. In rev-vdW-DF2 its top was over 0.1 eV lower (about 14% of a typical barrier) in 24, and that much higher in 11. Only 10 of the lower ones were converged saddles that lead to the products, and those were at most 0.5 eV lower.", "As a test of the program alone, VASP made r²SCAN+rVV10 single points on the same structures for 1099 steps of smaller fragments without spin. Its barriers differed from our DFT code's by a mean 0.004 eV (0.6% of their mean size), and by at most 0.03."], "outcome": "The top is a saddle that was converged on DFT's forces, with a negative curvature along its mode. DFT relaxations from its two sides gave the structures before and after it. Those could stop at 0.05 eV/Å, so either may be a shelf and no true minimum.", "top_above_the_reactants_eV": {"rev-vdW-DF2": 0.62, "r²SCAN+rVV10": 0.6, "optB88-vdW": 0.66, "RPBE": 0.86, "range": "0.26 eV, 38% of their mean size (0.06 eV without RPBE)"}, "top_above_the_free_molecule_eV": {"rev-vdW-DF2": 0.1, "r²SCAN+rVV10": -0.06, "optB88-vdW": 0.13, "RPBE": 0.75, "range": "0.81 eV, 312% of their mean size (0.19 eV without RPBE)", "signs": "differ"}, "reaction_energy_eV": {"rev-vdW-DF2": -0.31, "r²SCAN+rVV10": -0.44, "optB88-vdW": -0.31, "RPBE": -0.12, "range": "0.32 eV, 108% of their mean size (0.13 eV without RPBE)", "signs": "agree"}, "rates": {"about": "By transition-state theory, at kT/h over the highest in free energy of the top and the two sides, with no tunnelling, diffusion or count of equivalent paths. Where two fragments meet, a constant is per site, and is to be multiplied by both coverages. The adsorbate's atoms vibrate harmonically on a rigid slab, with imaginary modes and those under 50 cm⁻¹ raised to that, which understates the entropy of what is loosely bound.", "°C": [200, 300, 400], "forward": {"rev-vdW-DF2_zero_point_change_to_the_top_eV": -0.21, "rev-vdW-DF2_prefactor_over_the_top_at_300_°C_per_s": "3.5e+11", "log10_rate_constant_per_s": {"rev-vdW-DF2": [7.2, 8.0, 8.5], "r²SCAN+rVV10": [7.4, 8.2, 8.7], "optB88-vdW": [6.7, 7.6, 8.2], "RPBE": [4.6, 5.8, 6.7], "range": [2.8, 2.4, 2.0], "range_without_RPBE": [0.7, 0.6, 0.5]}}, "backward": {"rev-vdW-DF2_zero_point_change_to_the_top_eV": -0.09, "rev-vdW-DF2_prefactor_over_the_top_at_300_°C_per_s": "9.4e+12", "log10_rate_constant_per_s": {"rev-vdW-DF2": [4.0, 5.6, 6.8], "r²SCAN+rVV10": [2.9, 4.7, 6.0], "optB88-vdW": [3.5, 5.2, 6.5], "RPBE": [3.4, 5.1, 6.4], "range": [1.1, 0.9, 0.8], "range_without_RPBE": [1.1, 0.9, 0.8]}}, "from_the_gas": {"about": "Of an ideal gas that is trapped at every collision, and then either leaves or takes this step, on 15 sites a nm².", "collisions_per_site_and_s_at_10_Pa": [19000.0, 17000.0, 16000.0], "log10_chance_per_collision": {"rev-vdW-DF2": [-2.6, -2.5, -2.5], "r²SCAN+rVV10": [-0.9, -1.2, -1.3], "optB88-vdW": [-2.9, -2.8, -2.7], "RPBE": [-9.4, -8.2, -7.3], "range": [8.5, 7.0, 6.0], "range_without_RPBE": [2.0, 1.6, 1.4]}}}, "in_rev-vdW-DF2": {"apart": {"H2O*": "O to 1 Rh", "H*": "H to 2 Rh", "OH*": "O to 2 Rh"}, "along_the_path": {"before": {"eV_against_the_top_on_the_structures_mesh": -0.49, "parting_O1–H3_Å": 0.98, "bonded": "no bond to the slab"}, "top": {"eV_against_the_top_on_the_structures_mesh": 0.0, "parting_O1–H3_Å": 1.33, "bonded": "O to 2 Rh; H to 2 Rh"}, "after": {"eV_against_the_top_on_the_structures_mesh": -0.92, "parting_O1–H3_Å": 2.83, "bonded": "O to 2 Rh; H to 2 Rh"}}, "at_the_top": {"bonds_to_the_slab_Å": {"O1–Rh(s)": [2.19, 2.19], "H3–Rh(s)": [1.96, 2.0]}, "own_bonds_Å": {"O1–H2": 0.98}, "bader_charge_e": -0.25, "bader_charges_e": {"O1": -1.04, "H2": 0.57, "H3": 0.22}, "work_function_eV": {"clean": 5.37, "with_it": 4.98}, "d_band_centre_of_the_bonded_atoms_when_clean_eV": -1.69, "largest_move_of_a_slab_atom_Å": 0.1, "wavenumbers_cm-1": "1250i 209 227 285 352 546 573 1022 3553", "structure_Å": "O1 0.00 0.00 1.60; H2 0.02 0.24 2.55; H3 0.03 -1.27 1.19; Rh(s) -1.42 0.64 0.05; Rh(s) 1.41 0.64 0.05; Rh(s) -1.35 -2.13 0.01; Rh(s) 1.34 -2.13 0.02"}}, "notes": ["No barrier was sought between the gas and its adsorbed state."], "run_times": ["a search for a fragment's poses with the learned potential PET-MAD (83 atoms): 210 s on 16 vCPUs (Intel Xeon).", "a search for a step's saddles with the learned potential PET-MAD (83 atoms): 1,242 s on 16 vCPUs (AMD EPYC).", "rev-vdW-DF2 search for a saddle and its ends in our DFT code, with the learned potential PET-MAD choosing the steps (83 atoms): 1,679 s on 16 vCPUs (Intel Xeon).", "rev-vdW-DF2 relaxation of a slab in our DFT code (80 atoms): 67 s on 16 vCPUs (Intel Xeon).", "rev-vdW-DF2 single point on a slab in our DFT code, with a search for lower electronic states, 3 runs (80 to 83 atoms): 26 to 531 s each on 16 vCPUs (AMD EPYC).", "r²SCAN+rVV10 single point on a slab in our DFT code, with a search for lower electronic states, 2 runs (80 to 83 atoms): 232 to 309 s each on 16 vCPUs (Intel Xeon).", "optB88-vdW single point on a slab in our DFT code, with a search for lower electronic states, 2 runs (80 to 83 atoms): 98 to 152 s each on 16 vCPUs (Intel Xeon).", "RPBE single point on a slab in our DFT code, with a search for lower electronic states, 2 runs (80 to 83 atoms): 41 to 121 s each on 16 vCPUs (Intel Xeon).", "searches for saddles and their ends with a learned potential, and not DFT (83 atoms): 14 s on one shared H100.", "rev-vdW-DF2 force constants of an adsorbate by finite differences in our DFT code (83 atoms): 415 s on 16 vCPUs (Intel Xeon)."]}